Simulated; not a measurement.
{"formula": "HfZr4C5", "space_group": "I4/mmm", "property": "Bader charges", "method": {"name": "r²SCAN, with Bader's analysis of the density", "program": "our DFT code", "known_error": "In our tests on over 100 crystals, our DFT code's and VASP's mean charges of an element differed by 0.01 e in the median, and by about 0.3 e at most, in perchlorates, where our DFT code's match a calculation with all the electrons."}, "notes": ["A Bader charge is not an oxidation state: in a salt it's usually smaller, and in an alloy it also counts how the atoms share the space.", "Our own script averages the atoms' charges, and gives any maximum of the density on a bond between two like atoms of a non-metal or metalloid to those atoms.", "Electrons between the atoms, as in an electride, count as an atom's unless the density has a maximum there.", "The values leave out spin–orbit coupling."], "values": {"mean_charges_e": {"Hf": 2.06, "Zr": 2.0, "C": -2.01}, "mean_basin_volumes_Å3": {"Hf": 11.4, "Zr": 11.4, "C": 14.5}}, "structure": {"cell": {"a": 3.321, "c": 23.494}, "sites": [["Hf", "2a", 0, 0, 0], ["Zr", "4e", 0, 0, 0.1998], ["Zr", "4e", 0, 0, 0.4006], ["C", "2b", 0, 0, 0.5], ["C", "4e", 0, 0, 0.099], ["C", "4e", 0, 0, 0.3002]], "relaxed_in": "r²SCAN", "starting_structure": "a calculated one from the Alexandria database"}, "ground_state": {"method": "r²SCAN", "program": "our DFT code", "energy_above_hull_meV_per_atom": 3, "magnetic_order": "none"}, "run_times": {"this_property": ["Our DFT code, r²SCAN single point with Bader charges (10 atoms, 675 k-points): 14 s on 4 vCPUs (AMD EPYC)."]}}